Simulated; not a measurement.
{"formula": "C9H12N2O5", "space_group": "P2_1", "property": "band gap", "method": {"name": "HSE06, without phonons or spin–orbit coupling, but for the values that name the coupling", "program": "dft", "known_error": ""}, "notes": ["HSE06's band edges were sought on its k-mesh, at points where the ground state's bands lie at or near their edges, and where its own levels pointed to a narrower gap. So a place that symmetry doesn't fix is usually taken from those bands, and is only rough.", "Coordinates of k are in the reciprocal axes of the conventional cell."], "values": {"band_gap_eV": 3.94, "gap_type": "indirect", "valence_top_at": "zone-boundary point k = (0.5, 0, −0.5)", "conduction_bottom_at": "zone-boundary point k = (0.5, 0.5, −0.5)", "least_direct_gap_eV": 4.08, "least_direct_gap_at": "near k = (0.5, 0.43, −0.5)", "band_gap_with_spin_orbit_eV": 3.94}, "structure": {"cell": {"a": 6.117, "b": 5.234, "c": 15.422, "beta": 101.76}, "sites": [["C", "2a", 0.0165, 0, 0.1189], ["C", "2a", 0.0913, 0.6388, 0.6403], ["C", "2a", 0.1576, 0.3023, 0.7611], ["C", "2a", 0.1674, 0.8372, 0.5944], ["C", "2a", 0.185, 0.357, 0.8609], ["C", "2a", 0.2344, 0.5184, 0.7105], ["C", "2a", 0.389, 0.913, 0.6198], ["C", "2a", 0.4573, 0.5968, 0.7331], ["C", "2a", 0.4638, 0.2941, 0.3116], ["H", "2a", 0.0154, 0.7512, 0.2675], ["H", "2a", 0.0807, 0.0766, 0.3794], ["H", "2a", 0.0564, 0.9324, 0.5405], ["H", "2a", 0.2038, 0.1387, 0.9753], ["H", "2a", 0.1086, 0.9732, 0.883], ["H", "2a", 0.2594, 0.1337, 0.7548], ["H", "2a", 0.2628, 0.6126, 0.0664], ["H", "2a", 0.333, 0.475, 0.8839], ["H", "2a", 0.2735, 0.3468, 0.1085], ["H", "2a", 0.2916, 0.3546, 0.294], ["H", "2a", 0.3822, 0.044, 0.9124], ["H", "2a", 0.4288, 0.0017, 0.2135], ["O", "2a", 0.0538, 0.2161, 0.1547], ["O", "2a", 0.1329, 0.8974, 0.0704], ["O", "2a", 0.3399, 0.2356, 0.5158], ["O", "2a", 0.3341, 0.6945, 0.3992], ["O", "2a", 0.3486, 0.4527, 0.0706], ["N", "2a", 0.2208, 0.1142, 0.911], ["N", "2a", 0.4708, 0.1283, 0.5755]], "relaxed_in": "r²SCAN+rVV10", "starting_structure": "a measured one from the Crystallography Open Database"}, "ground_state": {"method": "r²SCAN+rVV10", "program": "dft", "energy_above_hull_meV_per_atom": 265, "band_gap_eV": 3.04, "magnetic_order": "none"}, "notes_on_the_results": {"notes": ["Spin–orbit coupling doesn't change the gap in r²SCAN on this structure, and so is taken not to change HSE06's.", "The remaining notes are on the crystal's structure and ground state.", "Its volume ends 5% smaller than in the measured structure from which it began. The calculation leaves out thermal and zero-point expansion."]}, "run_times": {"this_property": ["HSE06 single point with band energies (56 atoms, 12 k-points, bands at 7 k-points): 32 s on 16 vCPUs (AMD EPYC).", "r²SCAN single point, 2 runs (56 atoms): 11 s (24 k-points) and 19 s (80 k-points) on 16 vCPUs.", "r²SCAN single point with band energies, 3 runs (56 atoms, 24 k-points): from 17 s (bands at 26 k-points) to 25 s (bands at 47 k-points) on 16 vCPUs (AMD EPYC), summing to 66 s.", "r²SCAN+SOC single point with band energies (56 atoms, 24 k-points, with a search for the band edges over many further k-points): 4.5 min on 16 vCPUs (Intel Xeon).", "Together these used 1.8 vCPU-hours.", "Of these, the runs added for a study of the band edges with spin–orbit coupling (methods run: r²SCAN, r²SCAN+SOC) used 98 vCPU-minutes.", "A calculation may also rest on runs that weren't added for it."]}}